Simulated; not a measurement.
{"formula": "C12H9FOS2", "space_group": "P2_1", "property": "relaxed structure and formation energy", "method": {"name": "r²SCAN+rVV10", "program": "dft", "known_error": "On molecular and organic crystals with hydrogen in our tests, none with a Hubbard U, it put 14 formation energies 0.1 eV per atom below their measured enthalpies, and made volumes 5% too small, on average. Its competing phases and elements may have used any of our builds. Put on one zero, their energies agreed within 0.13 meV per atom in nine of ten, but about one magnetic run in fifty ended in another state."}, "notes": ["The hull is built from a list of measured and predicted phases of these elements, in the same method. Most of those were relaxed by a learned potential and then loosely by DFT, which in a few left the potential's cell as it was.", "The formation energy leaves out zero-point energy, which matters with so much hydrogen.", "The cohesive energy is relative to free atoms, and not to free molecules.", "An organic compound can lie far above the hull and still keep, since its bonds change only over high barriers.", "The groups are judged by their atoms' distances, and leave out bonds to metals.", "A label such as C1 counts that element's sites, in the structure's order.", "The formation energy is relative to graphite, H₂ molecules, O₂ molecules, orthorhombic S₈ and F₂ molecules.", "Our list of phases has no other structure of this formula, so none was compared.", "In a crystal of molecules, the gap in r²SCAN+rVV10 was typically 35 to 45% narrower than by G₀W₀ in our tests."], "values": {"formation_energy_eV_per_atom": -0.127, "energy_above_hull_meV_per_atom": 222, "cohesive_energy_eV_per_atom": 5.06, "band_gap_eV": 2.43, "gap_is_direct": false, "least_direct_gap_eV": 2.45, "density_g_per_cm3": 1.57, "volume_Å3_per_atom": 10.66, "magnetic_order": "none", "covalent_groups_of_non_metals_per_formula_unit": {"C12H9FOS2": 1}, "dimensions_of_bonding": 0, "is_polar": true, "nearest_neighbours_Å": {"C–H": 1.08, "C–O": 1.24, "C–F": 1.35, "C–C": 1.36, "C–S": 1.72}, "neighbours": {"C1": "1 H at 1.08 Å, 1 C at 1.36 Å and 1 S at 1.72 Å (C–C–S 112°)", "C2": "1 C at 1.40 Å and 2 S at 1.72 and 1.73 Å", "C3 and C9": "3 C at 1.40 to 1.49 Å", "C4, C6, C7, C11 and C12": "1 H at 1.08 Å and 2 C at 1.36 to 1.43 Å (C–C–C 113 to 121°)", "C5": "1 O at 1.24 Å and 2 C at 1.45 and 1.49 Å", "C8": "1 F at 1.35 Å and 2 C at 1.38 Å", "C10": "3 H at 1.09 Å and 1 S at 1.81 Å", "H1, H2, H3, H4, H5, H6, H7, H8 and H9": "1 C at 1.08 to 1.09 Å", "O": "1 C at 1.24 Å", "S1 and S2": "2 C at 1.72 to 1.81 Å (93 to 101° apart)", "F": "1 C at 1.35 Å"}, "lowest_mixture_of_other_formulas": [{"formula": "C", "share_of_atoms": 0.42}, {"formula": "CH4", "space_group": "I-43m", "share_of_atoms": 0.3, "formation_energy_eV_per_atom": -0.258, "structure_is_from": "the Materials Project"}, {"formula": "(H3O)F", "space_group": "Pnma", "share_of_atoms": 0.2, "formation_energy_eV_per_atom": -1.363, "structure_is_from": "the Materials Project"}, {"formula": "S", "share_of_atoms": 0.08}], "energy_above_that_mixture_meV_per_atom": 222}, "structure": {"cell": {"a": 5.196, "b": 13.505, "c": 7.649, "beta": 96.72}, "sites": [["C", "2a", 0.1073, 0, 0.2013], ["C", "2a", 0.0865, 0.1123, 0.9427], ["C", "2a", 0.0833, 0.6403, 0.9365], ["C", "2a", 0.0707, 0.573, 0.7913], ["C", "2a", 0.2446, 0.728, 0.9671], ["C", "2a", 0.2445, 0.3683, 0.2391], ["C", "2a", 0.3071, 0.7623, 0.6485], ["C", "2a", 0.3356, 0.3596, 0.4158], ["C", "2a", 0.3929, 0.7687, 0.8284], ["C", "2a", 0.3597, 0.0875, 0.6634], ["C", "2a", 0.3821, 0.3229, 0.1171], ["C", "2a", 0.4426, 0.8075, 0.5241], ["H", "2a", 0.1512, 0.9384, 0.2893], ["H", "2a", 0.0696, 0.41, 0.1988], ["H", "2a", 0.1282, 0.7244, 0.6036], ["H", "2a", 0.1964, 0.5765, 0.6885], ["H", "2a", 0.2948, 0.0105, 0.656], ["H", "2a", 0.3164, 0.3288, 0.9777], ["H", "2a", 0.3787, 0.8017, 0.3844], ["H", "2a", 0.381, 0.1137, 0.5311], ["H", "2a", 0.4546, 0.5941, 0.2545], ["O", "2a", 0.256, 0.7715, 0.1104], ["S", "2a", 0.1167, 0.1664, 0.7415], ["S", "2a", 0.2653, 0.0103, 1.0168], ["F", "2a", 0.2031, 0.4052, 0.5341]], "relaxed_in": "r²SCAN+rVV10", "before_relaxation": {"source": "a measured one from the Crystallography Open Database", "space_group": "P2_1", "cell": {"a": 5.423, "b": 14.14, "c": 7.532, "beta": 94.2}, "sites": [["C", "2a", 0.0601, 0, 0.1758], ["C", "2a", 0.0826, 0.11, 0.9246], ["C", "2a", 0.0844, 0.6387, 0.9554], ["C", "2a", 0.0939, 0.5724, 0.8133], ["C", "2a", 0.2261, 0.7255, 0.9819], ["C", "2a", 0.2834, 0.3598, 0.2329], ["C", "2a", 0.2887, 0.7642, 0.6613], ["C", "2a", 0.3713, 0.3562, 0.4065], ["C", "2a", 0.3715, 0.766, 0.8403], ["C", "2a", 0.3732, 0.0873, 0.6469], ["C", "2a", 0.4153, 0.3149, 0.1091], ["C", "2a", 0.42, 0.8105, 0.5367], ["H", "2a", 0.0744, 0.9509, 0.258], ["H", "2a", 0.1378, 0.3919, 0.199], ["H", "2a", 0.1444, 0.7319, 0.6252], ["H", "2a", 0.1984, 0.5792, 0.7216], ["H", "2a", 0.3062, 0.0249, 0.6294], ["H", "2a", 0.36, 0.3175, 0.9893], ["H", "2a", 0.3654, 0.81, 0.4167], ["H", "2a", 0.425, 0.111, 0.5361], ["H", "2a", 0.4874, 0.585, 0.2669], ["O", "2a", 0.2223, 0.7682, 0.124], ["S", "2a", 0.1402, 0.1642, 0.7261], ["S", "2a", 0.2287, 0.0073, 0.9941], ["F", "2a", 0.2435, 0.4032, 0.5279]]}}, "measured": ["Measured at 293 K: a = 5.423 Å, b = 14.140 Å, c = 7.532 Å and β = 94.20° (Nagaraju et al., X-ray Structure Analysis Online, 2018; COD 1551549). The relaxed volume is 7.5% smaller. In the measured cell, the relaxed fractional coordinates put the farthest atom 0.50 Å from its measured place. One C atom's 2 nearest C in the measured crystal lie at a mean of 1.35 Å, and in the relaxed one the same atoms lie at a mean of 1.38 Å. Either the calculation or the measurement may be at fault, since published coordinates are often much less sure than the cell."], "notes_on_the_results": {"notes": ["DFT reaches this structure both by itself and after a learned potential has taken the relaxation's first steps. No distortion of lower symmetry was looked for, except any that an order of spins or orbitals brings, so the crystal may be unstable against one.", "Its volume ends 7% smaller than in the measured structure from which it began. The calculation leaves out thermal and zero-point expansion.", "The strongest bonds, judged by their lengths, form separate C₁₂H₉OS₂F groups, and the shortest contact between those is H–O at 2.16 Å. Between atoms other than H it is C–F at 3.02 Å.", "No moments survive from a start with parallel spins.", "The band gap is indirect, from Γ to the zone-boundary point k = (0, 0, 0.5). The least direct gap lies at the zone-boundary point k = (0, 0, 0.5). Here k is in the reciprocal axes of the conventional cell."]}, "run_times": {"relaxation_and_ground_state": ["The learned potential PET-MAD, first guess at the structure, which DFT may not use (50 atoms): 38 s on 4 vCPUs (AMD EPYC).", "r²SCAN+rVV10 single point, 2 runs (50 atoms, spin-polarised): 12 s (16 k-points) and 22 s (24 k-points) on 16 vCPUs (AMD EPYC).", "r²SCAN+rVV10 relaxation, 4 runs (50 atoms): from 10 s (24 k-points, 2 steps) to 45 s (16 k-points, 16 steps) on 16 vCPUs (AMD EPYC), summing to 1.8 min.", "r²SCAN+rVV10 single point with band energies, 2 runs (50 atoms, 24 k-points): 11 s (bands at 10 k-points) and 17 s (bands at 40 k-points) on 16 vCPUs (AMD EPYC).", "Together these used 47 vCPU-minutes."]}}